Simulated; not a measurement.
{"formula": "RuZn7", "space_group": "Fm-3m", "property": "electric field gradients and quadrupole couplings", "method": {"name": "r²SCAN", "program": "dft", "known_error": "In our tests on 74 crystals, none a known magnet or with a U, 83 quadrupole couplings lay typically 10% from the measured ones, but small ones can be far off, and in four salts with nearly degenerate d orbitals Fe's Mössbauer splittings were mostly 1.6 to 3 times too large."}, "notes": ["The gradients are for atoms at rest. Vzz is the tensor's principal value of largest size. A coupling is the size of eQVzz/h, for the isotope's tabulated quadrupole moment Q (Stone, IAEA, INDC(NDS)-0833, 2021). A site's number counts its element's sites in the structure's order."], "caution": "Some of these results are doubtful; see the notes after them.", "values": {"sites": {"Ru": {"Vzz_1e21_V_per_m2": 0.0}, "Zn1": {"Vzz_1e21_V_per_m2": 0.0}, "Zn2": {"Vzz_1e21_V_per_m2": -6.54, "asymmetry": 0.32, "Vzz_axis": "along ⟨110⟩ (towards a neighbouring Ru)", "isotope": "67Zn", "quadrupole_coupling_size_MHz": 19.3, "highest_NQR_line_MHz": 5.68}}}, "structure": {"cell": {"a": 7.603}, "sites": [["Ru", "4a", 0, 0, 0], ["Zn", "4b", 0.5, 0.5, 0.5], ["Zn", "24d", 0, 0.25, 0.25]], "relaxed_in": "r²SCAN", "starting_structure": "a calculated one from the Alexandria database"}, "ground_state": {"method": "r²SCAN", "program": "dft", "energy_above_hull_meV_per_atom": 57, "magnetic_order": "ferromagnetic", "kind_of_order_is_decided_in_this_method": false}, "notes_on_the_results": {"notes": ["The run for the nuclei lost most of the crystal's weak moments, so its values aren't those of the magnetic state.", "The remaining notes are on the crystal's structure and ground state.", "The magnetic order is undecided, since the lowest states are too close to rank with confidence. DFT often gives a metal weak moments that the real one lacks, so this one's may not be real."]}, "run_times": {"this_property": ["r²SCAN single point with electric field gradients, 2 runs (8 atoms, 15×15×15 k-mesh, spin-polarised): 31 to 37 s each on 16 vCPUs (AMD EPYC).", "r²SCAN single point with electric field gradients (8 atoms, 12×12×12 k-mesh, spin-polarised): 30 s on 4 vCPUs (AMD EPYC).", "Together these used 20 vCPU-minutes."]}}